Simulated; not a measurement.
{"formula": "Sb2Se", "space_group": "P2_1/m", "property": "Bader charges", "method": {"name": "r²SCAN+rVV10, with Bader's analysis of the density", "program": "our DFT code", "known_error": "In our tests on over 100 crystals, our DFT code's and VASP's mean charges of an element differed by 0.01 e in the median, and by about 0.3 e at most, in perchlorates, where our DFT code's match a calculation with all the electrons."}, "notes": ["Sites are numbered by element in the order of the structure's list, and are given only where an element's atoms differ by 0.05 e or more.", "A Bader charge is not an oxidation state: in a salt it's usually smaller, and in an alloy it also counts how the atoms share the space.", "Our own script averages the atoms' charges, and gives any maximum of the density on a bond between two like atoms of a non-metal or metalloid to those atoms.", "Electrons between the atoms, as in an electride, count as an atom's unless the density has a maximum there.", "The values leave out spin–orbit coupling."], "caution": "The crystal's structure or ground state is in some doubt; see the notes after the results.", "structure": {"cell": {"a": 4.7, "b": 4.025, "c": 9.297, "beta": 93.02}, "sites": [["Sb", "2e", 0.0107, 0.25, 0.2215], ["Sb", "2e", 0.2937, 0.25, 0.5139], ["Se", "2e", 0.6909, 0.25, 0.8805]], "relaxed_in": "r²SCAN+rVV10", "starting_structure": "a calculated one from the Alexandria database"}, "values": {"mean_charges_e": {"Sb": 0.31, "Se": -0.63}, "charges_of_unlike_sites_e": {"Sb1": 0.69, "Sb2": -0.06}, "mean_basin_volumes_Å3": {"Sb": 28.3, "Se": 31.2}}, "ground_state": {"method": "r²SCAN+rVV10", "program": "our DFT code", "energy_above_hull_meV_per_atom": 75, "magnetic_order": "none"}, "notes_on_the_results": {"notes": ["The remaining notes are on the crystal's structure and ground state.", "Another structure of this formula, one built by analogy with a form of Sb₂Te, in space group P-3m1, whose strongest bonds, judged by their lengths, form layers, lies 53 meV per atom below the crystal.", "The ground state's bands, in r²SCAN+rVV10, touch or overlap only slightly, and that functional can close a real gap."]}, "run_times": {"this_property": ["Our DFT code, r²SCAN+rVV10 single point with Bader charges (6 atoms, 216 k-points): 17 s on 4 vCPUs (AMD EPYC)."]}}